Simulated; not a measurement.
{"material": "amorphous SiO₂/largely crystalline HfO₂ with an oxide layer of 50% Ba and 50% In", "family": "dipole layers between amorphous silica and largely crystalline hafnia", "design": {"dopant": "In", "codopant": "Ba", "share": 50}, "added_cations_1e14_per_cm2": {"Ba": 3.63, "In": 3.63}, "method": "Learned potentials made this structure. NEP89 quenched the two films, and PET-MAD relaxed them, and then, with every mass set to 25 u, melted the middle of the stack at 5000 K, held it at 3200 K for 4.5 ps, cooled it to 1400 K in 9 ps and then to 100 K, and relaxed it. r²SCAN at 500 eV (PAW, Γ point, dipole correction) then relaxed it for up to 12 steps, towards 0.12 eV/Å. Atoms tagged 0 stayed where the potentials put them, and those tagged 2 moved as one body. The undoped stacks' and crystalline oxides' values were calculated beforehand in the DFT code, with the same PAW files. A threshold shift is the vacuum step of a blank, which is the same stack with a layer of HfO₂, less this stack's.", "check_against_measurements": "This method missed its check: for six elements, differences between mean shifts were 0.32 V off, where 0.25 was allowed and predicting no change gives 0.44. That supports a large change's direction, and not its size. The other quantities are unchecked. No measured shift was compared for Ba. No measured shift was compared for In.", "limits": "There is no silicon channel, gate metal or fixed charge, and the layer was put at the interface by hand. The potentials have no explicit long-range electrostatics. PET-MAD's energies favour large dipoles more than r²SCAN's do, so it probably exaggerates differences between layers. The slab's free faces can set its gap. The melt's height is fixed by an assumed volume for each oxide, which the added thickness mostly repeats.", "note": "This is one small glass. Its step scatters from glass to glass by 0.6 to 1.2 V, depending on the layer, so only the mean of many is a prediction. A state's shares are as the DFT code divides it among the atoms, and another division would give other shares.", "zero_of_the_shifts": "The blank only adds HfO₂ to HfO₂, which should shift nothing, yet its vacuum step lies 0.26 ± 0.05 V from that of the stack with no layer, for an unknown cause. So the zero of these shifts is unsure by about that much, and those from the blank were mostly more negative than the measured ones.", "threshold_shift_of_all_cells_V": {"mean": -0.942, "standard_error": 0.076, "cells": 127, "mean_from_the_stack_with_no_layer": -0.672}, "r2SCAN": {"vacuum_step_hafnia_less_silica_eV": -1.342, "slab_gap_eV": 3.196, "highest_filled_state_shares": {"Si": 0.02, "O": 0.93, "Hf": 0.01, "In": 0.0, "Ba": 0.04}, "lowest_empty_state_shares": {"Si": 0.0, "O": 0.49, "Hf": 0.47, "In": 0.04, "Ba": 0.0}, "threshold_shift_V": 0.181, "largest_force_left_eV_per_angstrom": 0.077, "dopants": {"Ba": {"effective_coordination_number": 5.48, "oxygen_bond_angstrom": 2.71, "share_of_its_oxygens_on_Si": 0.65, "share_of_its_oxygens_on_Hf": 0.35}, "In": {"effective_coordination_number": 4.48, "oxygen_bond_angstrom": 2.11, "share_of_its_oxygens_on_Si": 0.2, "share_of_its_oxygens_on_Hf": 0.67}}, "Si_O_Si_bridges": 44, "oxygens_on_one_Si": 8, "O_O_bonds": 0}, "structure_from_the_learned_potentials": {"cell_angstrom": [10.5, 10.5, 30.0], "elements": "Si Si O O Si O Si O Si Si O O O O O O Si O O Si O O Si O O O O O Si O O O O Si O O Si Si O O Si O Si Si O O Si Si O O O O O O Si O O O O O O O Si O O Si O Si Si O O Si O O O O O O Hf O Hf O O O Hf O O O O O O O Hf O O Hf O O O Hf O Hf Hf Hf Hf O Hf O Hf Hf O Hf O O O O O Hf O O Hf Hf O O Hf Hf O O O O O O O O O Hf Hf O O O Hf O Hf Hf In In Ba O Ba Ba O O O O Ba O O O O In In O", "tags": "010100001110000111011110010011111110011000011100010101100011100111101110222111122111211111221222111121221221211221212112212121111211122211211112111111111111111111", "positions_angstrom": [[4.026, 0.804, 6.305], [7.129, 5.486, 9.171], [7.85, 9.579, 5.459], [7.858, 6.63, 10.052], [6.425, 9.243, 6.217], [7.815, 1.216, 8.673], [9.622, 6.257, 6.134], [5.628, 2.714, 8.952], [4.514, 8.073, 11.944], [2.694, 2.61, 10.747], [1.422, 5.539, 11.842], [0.784, 2.546, 5.614], [5.471, 4.987, 5.666], [0.204, 5.222, 5.434], [9.85, 6.064, 7.753], [6.03, 7.997, 11.339], [7.197, 2.516, 9.428], [1.861, 9.996, 9.738], [6.724, 6.075, 7.726], [7.603, 8.031, 10.894], [10.433, 4.433, 9.912], [3.558, 3.933, 10.368], [0.428, 4.306, 11.449], [9.876, 7.841, 5.787], [8.093, 5.905, 5.625], [5.919, 0.324, 12.412], [2.8, 4.302, 5.554], [1.184, 4.244, 7.627], [9.358, 4.697, 13.93], [7.404, 2.191, 10.987], [1.609, 6.281, 9.318], [2.2, 2.035, 9.343], [8.24, 1.408, 13.446], [4.719, 4.047, 9.243], [5.705, 5.156, 9.91], [3.598, 0.368, 7.839], [8.024, 10.09, 8.583], [2.08, 6.651, 10.846], [4.475, 7.87, 13.56], [4.524, 2.376, 6.149], [1.084, 0.961, 5.918], [5.212, 10.276, 5.833], [9.383, 9.387, 6.029], [8.684, 7.674, 13.755], [9.642, 4.22, 12.36], [3.676, 1.598, 11.49], [1.238, 4.073, 6.015], [2.177, 0.593, 8.627], [4.113, 4.438, 7.806], [5.737, 2.592, 12.934], [6.049, 7.687, 5.818], [3.673, 6.797, 11.23], [2.629, 0.649, 5.437], [8.028, 9.346, 10.021], [7.042, 1.597, 12.463], [6.734, 9.429, 7.819], [9.28, 9.691, 7.634], [1.032, 0.646, 7.505], [7.845, 4.0, 9.067], [1.402, 2.995, 11.657], [1.413, 8.034, 11.338], [10.432, 10.447, 5.336], [4.257, 4.004, 6.249], [8.599, 8.04, 12.158], [7.817, 4.452, 14.258], [2.042, 9.557, 11.302], [1.369, 10.354, 12.464], [0.467, 5.274, 8.647], [4.642, 1.326, 12.766], [9.651, 6.332, 13.882], [3.675, 9.378, 11.508], [6.55, 6.152, 6.132], [5.352, 9.799, 23.852], [7.818, 8.38, 22.51], [2.802, 9.923, 23.965], [9.934, 9.546, 18.714], [3.022, 4.678, 18.271], [10.48, 1.442, 21.902], [4.048, 1.379, 20.217], [10.325, 9.951, 24.008], [9.654, 1.376, 23.656], [2.336, 6.391, 16.376], [0.014, 8.158, 21.921], [2.988, 1.13, 18.489], [9.42, 4.714, 23.523], [8.088, 1.103, 18.319], [7.181, 7.421, 14.232], [4.98, 6.287, 19.413], [5.991, 2.05, 17.222], [0.052, 4.764, 21.783], [2.913, 6.58, 23.893], [7.842, 4.528, 22.339], [3.989, 8.146, 19.843], [0.417, 3.039, 23.802], [8.286, 6.406, 23.983], [6.573, 9.984, 22.282], [3.749, 9.985, 20.526], [2.331, 2.58, 16.372], [5.17, 5.102, 21.849], [9.444, 8.861, 16.767], [5.381, 1.324, 22.047], [1.362, 6.419, 18.183], [4.057, 8.263, 23.404], [1.746, 3.035, 22.276], [6.87, 2.694, 18.973], [2.569, 8.29, 21.99], [1.458, 9.986, 22.359], [8.657, 2.829, 20.171], [4.108, 1.076, 23.656], [9.004, 8.179, 20.08], [8.166, 7.875, 18.294], [9.479, 8.055, 23.56], [0.226, 6.466, 23.864], [5.318, 8.207, 21.702], [2.647, 4.828, 22.049], [2.512, 3.021, 20.293], [5.634, 1.767, 24.664], [1.772, 2.954, 18.199], [8.193, 10.014, 20.664], [8.504, 2.986, 24.364], [6.783, 6.355, 22.466], [9.493, 0.913, 19.873], [7.892, 0.896, 22.934], [7.52, 9.567, 16.383], [4.176, 4.964, 23.558], [3.828, 4.838, 20.178], [2.387, 8.36, 18.505], [7.942, 6.493, 20.66], [5.54, 6.732, 16.401], [3.333, 3.04, 23.727], [0.971, 10.251, 20.423], [5.124, 3.268, 19.827], [0.356, 1.575, 18.518], [5.405, 6.792, 23.84], [2.587, 1.172, 22.135], [1.54, 6.49, 22.295], [6.291, 10.387, 17.77], [10.489, 7.214, 16.976], [5.865, 4.319, 24.344], [2.499, 6.462, 20.227], [1.469, 10.17, 18.378], [4.964, 10.275, 16.216], [9.26, 4.88, 19.893], [6.694, 2.833, 23.425], [5.78, 8.55, 15.247], [4.271, 1.904, 15.932], [5.716, 5.218, 13.322], [7.619, 4.654, 18.581], [0.958, 1.528, 14.222], [1.465, 7.786, 14.466], [10.332, 6.684, 19.676], [0.696, 9.972, 16.513], [3.722, 1.15, 14.048], [0.336, 4.467, 18.589], [8.196, 2.408, 15.724], [4.774, 3.87, 15.309], [5.474, 8.742, 18.628], [9.508, 8.734, 14.654], [10.295, 3.809, 14.867], [4.002, 5.293, 16.463], [6.592, 6.613, 18.187], [5.89, 0.877, 19.578]]}, "structure_after_r2SCAN": {"cell_angstrom": [10.5, 10.5, 30.0], "elements": "Si Si O O Si O Si O Si Si O O O O O O Si O O Si O O Si O O O O O Si O O O O Si O O Si Si O O Si O Si Si O O Si Si O O O O O O Si O O O O O O O Si O O Si O Si Si O O Si O O O O O O Hf O Hf O O O Hf O O O O O O O Hf O O Hf O O O Hf O Hf Hf Hf Hf O Hf O Hf Hf O Hf O O O O O Hf O O Hf Hf O O Hf Hf O O O O O O O O O Hf Hf O O O Hf O Hf Hf In In Ba O Ba Ba O O O O Ba O O O O In In O", "tags": "010100001110000111011110010011111110011000011100010101100011100111101110222111122111211111221222111121221221211221212112212121111211122211211112111111111111111111", "positions_angstrom": [[4.026, 0.804, 6.305], [7.135, 5.472, 9.159], [7.85, 9.579, 5.459], [7.866, 6.63, 10.009], [6.425, 9.243, 6.217], [7.815, 1.216, 8.673], [9.622, 6.257, 6.134], [5.628, 2.714, 8.952], [4.451, 8.086, 11.808], [2.727, 2.608, 10.701], [1.434, 5.541, 11.824], [0.784, 2.546, 5.614], [5.471, 4.987, 5.666], [0.204, 5.222, 5.434], [9.85, 6.064, 7.753], [5.964, 8.012, 11.216], [7.189, 2.508, 9.436], [1.766, 10.02, 9.724], [6.724, 6.075, 7.726], [7.546, 8.021, 10.828], [10.43, 4.447, 9.931], [3.559, 3.956, 10.355], [0.464, 4.291, 11.455], [9.876, 7.841, 5.787], [8.093, 5.905, 5.625], [5.889, 0.296, 12.408], [2.8, 4.302, 5.554], [1.184, 4.244, 7.627], [9.204, 4.695, 13.931], [7.359, 2.188, 11.003], [1.593, 6.291, 9.288], [2.213, 2.054, 9.3], [8.208, 1.414, 13.452], [4.728, 4.051, 9.237], [5.717, 5.151, 9.908], [3.598, 0.368, 7.839], [8.024, 10.09, 8.583], [2.053, 6.653, 10.81], [4.323, 7.882, 13.414], [4.524, 2.376, 6.149], [1.084, 0.961, 5.918], [5.212, 10.276, 5.833], [9.383, 9.387, 6.029], [8.456, 7.607, 13.709], [9.767, 4.103, 12.468], [3.745, 1.589, 11.374], [1.238, 4.073, 6.015], [2.177, 0.593, 8.627], [4.113, 4.438, 7.806], [5.693, 2.543, 12.995], [6.049, 7.687, 5.818], [3.65, 6.799, 11.101], [2.629, 0.649, 5.437], [8.025, 9.349, 10.015], [6.996, 1.579, 12.472], [6.734, 9.429, 7.819], [9.28, 9.691, 7.634], [1.032, 0.646, 7.505], [7.852, 3.985, 9.07], [1.444, 2.978, 11.626], [1.379, 8.024, 11.317], [10.432, 10.447, 5.336], [4.257, 4.004, 6.249], [8.464, 7.995, 12.132], [7.63, 4.44, 13.992], [1.99, 9.55, 11.264], [1.328, 10.314, 12.456], [0.467, 5.274, 8.647], [4.594, 1.296, 12.724], [9.487, 6.321, 13.849], [3.631, 9.395, 11.36], [6.55, 6.152, 6.132], [4.73, 9.796, 23.68], [7.196, 8.377, 22.337], [2.181, 9.92, 23.793], [9.391, 9.55, 18.558], [2.464, 4.642, 18.074], [9.863, 1.437, 21.739], [3.462, 1.37, 20.056], [9.704, 9.948, 23.836], [9.032, 1.374, 23.483], [1.854, 6.458, 16.262], [-0.608, 8.156, 21.754], [2.432, 1.123, 18.329], [8.799, 4.711, 23.35], [7.534, 1.09, 18.189], [6.965, 7.333, 14.209], [4.391, 6.256, 19.229], [5.488, 2.035, 17.076], [-0.568, 4.76, 21.61], [2.292, 6.578, 23.721], [7.22, 4.525, 22.166], [3.429, 8.134, 19.684], [-0.204, 3.036, 23.63], [7.665, 6.403, 23.811], [5.952, 9.982, 22.11], [3.217, 9.971, 20.412], [1.852, 2.502, 16.187], [4.556, 5.082, 21.682], [8.95, 8.862, 16.618], [4.76, 1.321, 21.874], [0.813, 6.405, 18.028], [3.435, 8.26, 23.231], [1.125, 3.032, 22.104], [6.302, 2.668, 18.847], [1.948, 8.287, 21.817], [0.837, 9.983, 22.187], [8.098, 2.83, 20.016], [3.487, 1.074, 23.484], [8.426, 8.171, 19.908], [7.596, 7.902, 18.112], [8.857, 8.052, 23.388], [-0.395, 6.463, 23.692], [4.708, 8.156, 21.541], [2.026, 4.825, 21.876], [1.911, 3.012, 20.113], [5.013, 1.764, 24.492], [1.217, 2.936, 17.983], [7.632, 10.011, 20.502], [7.883, 2.983, 24.192], [6.161, 6.352, 22.294], [8.939, 0.905, 19.714], [7.271, 0.893, 22.762], [7.046, 9.611, 16.192], [3.555, 4.961, 23.385], [3.233, 4.813, 20.003], [1.836, 8.366, 18.371], [7.332, 6.496, 20.464], [5.077, 6.69, 16.226], [2.712, 3.038, 23.554], [0.393, 10.264, 20.268], [4.544, 3.248, 19.678], [-0.203, 1.576, 18.344], [4.784, 6.79, 23.668], [1.965, 1.169, 21.962], [0.919, 6.487, 22.123], [5.778, 10.347, 17.634], [9.937, 7.196, 16.866], [5.244, 4.316, 24.172], [1.923, 6.444, 20.056], [0.93, 10.17, 18.237], [4.456, 10.196, 16.121], [8.705, 4.87, 19.709], [6.073, 2.83, 23.252], [5.465, 8.507, 15.118], [3.813, 1.885, 15.793], [5.445, 5.201, 13.265], [7.062, 4.625, 18.397], [0.477, 1.584, 14.004], [1.222, 8.086, 14.431], [9.766, 6.68, 19.541], [0.213, 9.979, 16.378], [3.554, 1.112, 13.898], [-0.216, 4.465, 18.432], [7.773, 2.536, 15.706], [4.286, 3.874, 15.161], [4.95, 8.714, 18.519], [9.196, 8.758, 14.555], [9.951, 3.849, 15.058], [3.475, 5.301, 16.28], [6.052, 6.583, 18.065], [5.312, 0.855, 19.42]]}, "run_times": ["melt and quench of 2 cells with the learned potential PET-MAD, 64 runs (162 atoms): 2,210 to 11,181 s each on 4 vCPUs (AMD EPYC, Intel Xeon).", "r²SCAN relaxation, 127 runs (162 atoms): 112 to 1,257 s each on 16 vCPUs (AMD EPYC, Intel Xeon).", "HSE06 single point, 4 runs (162 atoms): 539 to 985 s each on 16 vCPUs (AMD EPYC, Intel Xeon)."]}